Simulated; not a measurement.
{"property": "adsorption energy", "adsorbate": "Cl", "adsorbate_name": "chlorine atom", "adsorbate_formula": "Cl", "surface": "bare tetragonal W₂N(001), of the β-Mo₂N type", "series": ["Adsorption of single atoms on bare tetragonal W₂N(001), of the β-Mo₂N type, changing the element", "Adsorption of Cl on the bare (100) faces of cubic nitrides and carbides, changing the compound"], "definition": "The energy of the slab with one adsorbate, less those of the relaxed clean slab and the free adsorbate, so that a negative one means binding. It has no zero-point, thermal or spin–orbit term.", "method": "Plane-wave PAW DFT, with a dipole correction and Gaussian smearing of 0.2 eV, extrapolated to none. r²SCAN+rVV10 relaxed the slabs at a cutoff of 570 eV with a shifted 2×2 mesh, and their energies are single points with a Γ-centred 3×3 mesh. rev-vdW-DF2, vdW-DF2 and RPBE each relaxed the lowest structure and its references again, with no search of its own (so a looser form may be lower in it) and with the slab scaled to its own lattice, at 510 eV (570 for vdW-DF2). The free adsorbate is in a box, at Γ with 0.01 eV of smearing. The DFT code's cutoffs are the middle of a smooth edge, and its single points have its search for lower electronic states. The slab's runs have no spin, and that with the adsorbate was tested for a magnetic state.", "slab": "The slab was cut from the bulk crystal, with 4 atomic layers. The lowest 2 are held at the bulk's places. The best arrangements from annealing with the learned potential PET-MAD-S were at most 0.01 eV lower in DFT. Its cell has 64 W and 32 N, and one adsorbate on one side, which is 0.68 per nm².", "search": "DFT took a few steps in 10 trials, and went on to relax 4. The search didn't look for reactions with the surface or for sites beneath it, which may lie lower. Starts were put in contact, so a barrier may lie between the gas and a structure here.", "known_errors": "Against 5 measured energies of small molecules on RuO₂, IrO₂ and TiN, r²SCAN+rVV10 failed our check. It missed them by 0.47 eV on average (41% of their mean), mostly binding too strongly. The other methods' errors in the energies were 31% in rev-vdW-DF2, 17% in vdW-DF2 and 36% in RPBE. None of those adsorbates had Cl. Against the RPA on its own structures, on Cu, Ru, Mo and TiN, r²SCAN+rVV10 bound molecules more strongly by 0.42 eV on average (44%, in 38 cases), and atoms and radicals by 0.45 eV (12%, in 17). rev-vdW-DF2 did so by 21% and 13%. In 70 random cases, two searches that were at least as thorough as this one differed by over 0.05 eV in five (by up to 1.2 eV, or about 50%), and in a sixth only one of them found a minimum with the molecule whole. So a lower structure is missed in a few per cent or more. In 25 cases, 1.3 to 2 times the area moved the energy by 0.02 eV on average (1%), and 0.19 at most. On ten metallic faces two more held layers moved CO's and O's energies by 0.06 eV on average (2%), and by 0.13 at most.", "notes": ["This ordered crystal is a model of the cubic phase, whose N atoms are disordered.", "Relaxed again without the adsorbate, the slab ended 0.27 eV below its first form in r²SCAN+rVV10, and the energies count from that lower one. The search was then made again on the lowered slab, and its counts are of that second one.", "The energies here count from a higher, metastable form."], "adsorption_energy_eV": {"r²SCAN+rVV10": -4.56, "rev-vdW-DF2": -4.35, "vdW-DF2": -3.92, "RPBE": -3.88}, "the_same_from_half_of_Cl2_eV": {"r²SCAN+rVV10": -3.25, "rev-vdW-DF2": -2.93, "vdW-DF2": -2.78, "RPBE": -2.58}, "in_r²SCAN+rVV10": {"geometry": {"about": "A bond here is a distance within 0.4 Å of the sum of two covalent radii, or 0.3 Å with H.", "binding": "It is bonded to 2 W of the surface.", "bonds_to_the_surface": {"adsorbate Cl to surface W (which had 3 N among its neighbours)": {"ang": [2.54, 2.6], "bond_index_ICOBI": [0.41, 0.34]}}, "height_of_its_lowest_Cl_over_the_outermost_N_and_W_ang": 1.87, "largest_move_in_the_slab_but_for_H_ang": {"N": 0.12}, "shortest_distance_to_its_periodic_images_ang": 12.1}, "parts_of_the_energy_eV": {"straining_the_slab": 0.13, "joining_the_two_in_those_shapes": -4.69}, "rVV10's_term_within_the_whole_eV": -0.17, "bader_charges_e": {"net_on_the_adsorbate's_atoms": -0.65, "at_its_closest_bonds_before_and_after": {"surface W (which had 3 N among its neighbours)": [0.98, 1.16]}}, "work_function_clean_and_covered_eV": [3.81, 3.96], "d_band_centre_of_the_clean_site_from_the_fermi_level_eV": {"W": -0.34}, "moments_muB": {"free_adsorbate": 1.0, "clean_slab": 0.0, "slab_with_the_adsorbate": 0.0, "of_which_on_the_adsorbate_by_hirshfeld": 0.0}, "vibrations": {"about": "Harmonic and unscaled. The slab is fixed but for atoms bonded to the adsorbate (unless 6.5 or more times as heavy as their partner), so some modes are partly the slab's. The zero-point change is with all of it fixed. The adsorbed list has only modes with over 12% of their kinetic energy on the adsorbate. Modes against the surface are rough, and those under 100 cm⁻¹ aren't listed.", "adsorbed_per_cm": [250], "change_of_zero_point_energy_on_adsorption_eV": 0.03}, "other_relaxed_structures": [{"binding": "It is bonded to 2 W of the surface.", "closest_bonds": ["adsorbate Cl to surface W (which had 3 N among its neighbours), 2.51 Å", "adsorbate Cl to surface W (which had 2 N among its neighbours), 2.65 Å"], "energy_from_the_same_zero_eV": -4.49}, {"binding": "It is bonded to 1 W of the surface.", "closest_bonds": ["adsorbate Cl to surface W (which had 3 N among its neighbours), 2.36 Å"], "energy_from_the_same_zero_eV": -4.45}], "structure": {"about": "In Å, from the slab's nearest atom, with z along the outward normal.", "cell_ang": [[12.103, 0.0, 0.0], [0.0, 12.103, 0.0], [0.0, 0.0, 23.0]], "adsorbate": ["Cl 0.34 -1.48 2.04"], "nearest_atoms_of_the_slab": ["W 0.00 0.00 0.00", "W -0.10 -2.90 -0.09", "N -1.72 -1.44 0.02", "W 2.91 -3.07 -0.05", "N 1.41 -4.52 0.27", "N 1.42 1.56 0.26", "W 2.95 0.02 -0.16", "W 1.40 -1.49 -1.79", "N -1.61 -4.55 0.10", "N -0.17 -0.02 -2.04"]}}, "as_the_other_functionals_relaxed_it": {"rev-vdW-DF2": {"lattice_longer_by_percent": 0.4, "bond_from_its_Cl_to_W_ang": 2.54}, "vdW-DF2": {"lattice_longer_by_percent": 2.9, "bond_from_its_Cl_to_W_ang": 2.56}, "RPBE": {"lattice_longer_by_percent": 1.2, "bond_from_its_Cl_to_W_ang": 2.57}}, "orbital_levels_from_the_vacuum_eV": {"about": "An empty level within 1.2 eV of the vacuum is left out.", "r²SCAN+rVV10": {"free_adsorbate": {"highest_filled": -8.41, "lowest_empty": -7.13}}}, "runs_below": "They are those on the slab with its adsorbate, and any that ran out of memory. The references' had like inputs, and are left out with their warnings. The first steps were stopped after six on purpose, which the DFT code can call a failure.", "run_times": ["relaxations with a learned potential, and not DFT, 2 runs (97 atoms): 7 to 8 s each on one shared H100.", "search for poses with the learned potential PET-MAD-S 1.6.0 and D3, 2 runs (97 atoms): 382 to 425 s each on 16 vCPUs (Intel Xeon).", "r²SCAN+rVV10 first steps from several poses in the DFT code, 6 runs (97 atoms): 371 to 1,500 s each on 8 vCPUs (AMD EPYC, Intel Xeon).", "r²SCAN+rVV10 forces at displaced structures, for vibrations, in the DFT code, 3 runs (97 atoms): 715 to 2,652 s each on 8 vCPUs (AMD EPYC, Intel Xeon).", "r²SCAN+rVV10 single point, 3 runs (97 atoms): 2,356 to 3,948 s each on 32 vCPUs (Intel Xeon).", "r²SCAN+rVV10 single point, 4 runs (97 atoms): 289 to 453 s each on 16 vCPUs (AMD EPYC, Intel Xeon).", "r²SCAN+rVV10 relaxation, 2 runs (97 atoms): 146 to 274 s each on 8 vCPUs (AMD EPYC).", "rev-vdW-DF2 relaxation (97 atoms): 329 s on 8 vCPUs (Intel Xeon).", "rev-vdW-DF2 single point (97 atoms): 68 s on 16 vCPUs (AMD EPYC).", "vdW-DF2 relaxation (97 atoms): 1,896 s on 8 vCPUs (Intel Xeon).", "vdW-DF2 single point (97 atoms): 85 s on 16 vCPUs (AMD EPYC).", "RPBE relaxation (97 atoms): 723 s on 8 vCPUs (Intel Xeon).", "RPBE single point (97 atoms): 55 s on 16 vCPUs (AMD EPYC)."]}